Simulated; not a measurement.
{"formula": "Re3B", "space_group": "Cmcm", "property": "relaxed structure and ground state", "method": {"name": "BEEF-vdW", "program": "VASP 6.6.1", "in_general": "The crystal is relaxed with density functional theory in VASP, a plane-wave PAW code, using BEEF-vdW, a nonlocal van der Waals functional that was trained on molecules, solids and surfaces, with spin. DFT starts from a learned potential's guess (PET-MAD or PET-OMat) where that lies near the starting structure, and from the starting structure too where the guess goes far. A few collinear magnetic orders are tried wherever a moment survives, and the relaxation keeps the starting symmetry unless such an order lowers it. All this is at 0 K, for perfectly ordered crystals, without zero-point energy, spin–orbit coupling or a Hubbard U. VASP gives the energies, forces and stresses, and our own optimiser moves the atoms and the cell, with the stress corrected for the finite cutoff.", "caveats": ["This is the usual orthorhombic Re₃B. A monoclinic form has been made under high pressure, of which we have no coordinates."]}, "structure": {"cell": {"a": 2.91, "b": 9.395, "c": 7.337}, "sites": [["Re", "4c", 0, 0.0758, 0.25], ["Re", "8f", 0, 0.3667, 0.0651], ["B", "4c", 0, 0.7547, 0.25]], "relaxed_in": "BEEF-vdW", "starting_structure": "a measured one from the Crystallography Open Database", "before_relaxation": {"space_group": "Cmcm", "cell": {"a": 2.89, "b": 9.313, "c": 7.258}, "sites": [["Re", "4c", 0, 0.0738, 0.25], ["Re", "8f", 0, 0.3655, 0.062], ["B", "4c", 0, 0.756, 0.25]]}}, "values": {"volume_Å3_per_atom": 12.53, "density_g_per_cm3": 18.86, "formation_energy_eV_per_atom": -0.212, "band_gap_eV": 0.0, "magnetic_order": "none"}, "measured": ["Measured at an unlisted temperature: a = 2.890 Å, b = 9.313 Å and c = 7.258 Å (Acta Chemica Scandinavica, 1960; COD 1511311). The relaxed volume is 2.7% larger. In the measured cell, the relaxed fractional coordinates put every atom within 0.03 Å of its measured place."], "notes_on_the_results": {"notes": ["Relaxed Re₃B: space group Cmcm, 8 atoms in the primitive cell, 12.53 Å³ per atom, 18.86 g/cm³", "Neighbours: Re1 has 2 B at 2.22 Å (82° apart) and 12 Re at 2.78 to 3.05 Å. Re2 has 3 B (2 at 2.25 and 1 at 2.58 Å, the nearest two 81° apart) and 11 Re at 2.68 to 3.05 Å. B has 8 Re (2 at 2.22, 4 at 2.25 and 2 at 2.58 Å).", "Formation energy: −0.212 eV per atom, from hcp Re (space group P6_3/mmc) and α-rhombohedral B (space group R-3m).", "Magnetism: no moments. No lower state came from starting with parallel spins.", "Band gap (BEEF-vdW): none, so it is a metal. The density of states at the Fermi level, averaged over about 0.1 eV, is 0.57 per eV per atom."]}, "run_times": {"this_calculation": ["VASP, BEEF-vdW single point, 4 runs (8 atoms): from 26 s (48 k-points, spin-polarised, light settings) to 1.9 min (288 k-points, spin-polarised, light settings) on 16 vCPUs, summing to 4.6 min.", "The learned potential PET-OMat, finite-difference Hessian to precondition DFT's relaxation (8 atoms): 11 s on 4 vCPUs (AMD EPYC).", "VASP, BEEF-vdW relaxation (8 atoms, 192 k-points, 5 steps): 2.6 min on 16 vCPUs (Intel Xeon).", "VASP, BEEF-vdW single point with band energies (8 atoms, 432 k-points, bands at 209 k-points): 2.7 min on 16 vCPUs (Intel Xeon).", "Together these used 2.7 vCPU-hours."]}}